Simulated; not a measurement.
{"formula": "(NH4)2Mg3(SO4)3(OH)2·2H2O", "space_group": "Cmc2_1", "property": "point defect", "of": {"defect": "Al on Mg's site", "site": ["Mg", "8b", 0.085, 0.4602, 0.5432]}, "method": {"name": "r²SCAN+rVV10 supercell at one k-point, searched from several starting structures in PBEsol, corrected for its size, and set against HSE06's band edges", "program": "VASP 6.6.1, with our DFT code for the band edges and the permittivity, and pydefect 0.10.1 for the correction"}, "notes": ["Charges from +1 to −1 were calculated, in a supercell of 152 atoms whose images lie 9.7 Å apart. There, at one mean-value k-point, away from Γ, VASP relaxed twelve defect structures with PBEsol, and then, with r²SCAN+rVV10, the best at each charge that the defect held. A relaxation stops, often at its first step in the second functional, once it is predicted to gain under 4 meV more in the first or 8 meV in the second, and that gain is counted. One that runs out of steps may have up to 50 meV left. The size correction (after Kumagai and Oba) uses a static permittivity of 5.7 to 8.6 by axis. Of two sites it is on the one that is lowest at a charge of +1, by 0.03 eV in PBEsol. Its other charges were started only there, and on another site its levels may differ.", "Only the nearest neighbours are listed, so longer bonds may be left out.", "The remaining notes are on the crystal's structure and ground state.", "The gap in r²SCAN+rVV10 is typically 20 to 30% too narrow, by our tests."], "caution": "Some of these results are doubtful; see the notes after them.", "values": {"stable_charges": null, "transition_levels": null, "formation_energy_with_fermi_level_at_valence_band_top_eV": null, "formation_energy_with_fermi_level_in_mid_gap_eV": null}, "structure": {"cell": {"a": 17.955, "b": 7.447, "c": 9.773}, "sites": [["N", "8b", 0.1943, 0.0357, 0.0023], ["H", "4a", 0, 0.1958, 0.5068], ["H", "4a", 0, 0.473, 0.7565], ["H", "8b", 0.084, 0.1664, 0.7125], ["H", "8b", 0.1631, 0.2575, 0.7113], ["H", "8b", 0.1571, 0.0532, 0.5458], ["H", "8b", 0.219, 0.0207, 0.4177], ["H", "8b", 0.1677, 0.1528, 0.9777], ["H", "8b", 0.2354, 0.059, 0.0731], ["Mg", "4a", 0, 0.1984, 0.26], ["Mg", "8b", 0.085, 0.4602, 0.5432], ["S", "4a", 0, 0.1879, 0.939], ["S", "8b", 0.1725, 0.2994, 0.2694], ["O", "4a", 0, 0.0772, 0.8125], ["O", "4a", 0, 0.0707, 0.0606], ["O", "4a", 0, 0.3074, 0.4555], ["O", "4a", 0, 0.4531, 0.1753], ["O", "8b", 0.0672, 0.3026, 0.9363], ["O", "8b", 0.1136, 0.1605, 0.2592], ["O", "8b", 0.1189, 0.2325, 0.6549], ["O", "8b", 0.1605, 0.4091, 0.3931], ["O", "8b", 0.1711, 0.413, 0.1447], ["O", "8b", 0.2455, 0.209, 0.279]], "relaxed_in": "r²SCAN+rVV10", "starting_structure": "a measured one from the Crystallography Open Database"}, "ground_state": {"method": "r²SCAN+rVV10", "program": "our DFT code", "energy_above_hull_meV_per_atom": 0, "magnetic_order": "none"}, "notes_on_the_results": {"notes": ["The band edges are HSE06's, by our DFT code, 7.2 eV apart. Aligned by the mean electrostatic potential, HSE06's valence-band top lies 0.84 eV below r²SCAN+rVV10's, and its conduction-band bottom 0.48 eV above r²SCAN+rVV10's, whose gap is 5.91 eV with the supercell's settings. Unless it is said below, a deep level stays put while those edges move, so its depth changes by that edge's shift.", "The defect's levels aren't settled, since at a charge of 0 and −1 a run didn't finish or didn't settle.", "The study goes on without counting those runs of the defect, so none of the numbers below is settled. As the Fermi level rises through the gap, the defect's charge goes from +1 to 0. (+1/0) lies 6.67 eV above the valence-band top and 0.56 eV below the conduction-band bottom: its electron traps itself on and around one Al (one with 6 O neighbours). That comes from the closed shell's own orbital, counted from the band edge, which avoids the self-interaction that spreads such a carrier. This level moves with that edge, so HSE06's shift is no part of its depth. In our tests an electron that spreads this far over its neighbours came out up to 1 eV deeper than in HSE06, where that charge often wasn't stable.", "At a charge of +1, it has 6 O at 1.88 to 1.98 Å, where Mg had 6 O at 2.03 to 2.11 Å. At a charge of 0 the defect has the trapped electron. 27% of its orbital is on one Al, with 46% in all on three O nearby. The Al's 6 bonds to O, of 1.88 to 1.98 Å, lengthen by between 0.02 and 0.76 Å.", "Formation energy, not settled: 1.43 eV with the Fermi level in mid-gap (−2.19 eV at the valence-band top and 4.48 eV at the conduction-band bottom), with chemical potentials, counted from the elements at 0 K, of −5.15 eV for Al and −3.99 eV for Mg, in equilibrium with elemental S, solid Mg(OH)₂ from the Materials Project, solid MgSO₄·H₂O from the Materials Project, solid Al(OH)₃ from the Materials Project and solid MgSO₄·7H₂O from the Materials Project. By these energies the crystal can't form from H₂, N₂ and O₂ at 1000 K and 1 bar (−0.71 eV for H, −1.03 eV for N and −1.10 eV for O), so the growth that needs the least of those gases is taken, whether or not it is the best. Where the energy is below zero, the defect would form until it had moved the Fermi level.", "At a charge of 0 the defect can capture a hole from the valence-band top, which frees 6.67 eV. Its luminescence isn't settled, since its levels aren't, so these numbers are only for information. The atoms then move, by 4.9 amu^½ Å in mass-weighted distance, and give 3.01 eV to phonons, so the emission peaks at 3.66 eV. Of that relaxation, 0.44 eV is the correction for the cell's size, mostly for the ions' polarisation beyond it. The motion and its forces are only those within the cell. By the forces that set off that motion, the phonons' mean energy is 100 meV, and so the Huang–Rhys factor is 30. That makes the band 1.29 eV wide at half its height in the cold, and 1.32 eV at 300 K. The two states' parabolas cross 1.1 eV up, which is the classical barrier to capture without light. Any error in HSE06's gap passes into these energies.", "At a charge of 0 and −1 at least one starting structure didn't settle, or rearranged the whole cell, and is left out. At a charge of −1 the extra electrons spread widely from each of the search's usual starting structures that settled in PBEsol, whose conduction band lies too low. So four distorted starting structures were relaxed again at a k-point where that band lies 0.80 eV higher. The lowest structure that kept those electrons localised was relaxed in r²SCAN+rVV10 at the usual k-point, and kept them there too."], "on_the_method": {"known_error": "Twenty donors' levels were 0.15 eV from measured ones on average, but the seven deeper than 0.1 eV were 0.4 off and the worst 1.4; formation energies were 0.5 eV off for Schottky and Frenkel pairs, nearly all in halides, and a like calculation of neutral oxygen vacancies was 0.8 eV off."}}, "run_times": {"this_property": ["Our DFT code, r²SCAN single point, 2 runs (76 atoms): 16 s (3×3×3 k-mesh) and 31 s (72 k-points) on 16 vCPUs (AMD EPYC).", "Our DFT code, r²SCAN single point with band energies, 4 runs (76 atoms): from 21 s (3×3×3 k-mesh, bands at 10 k-points) to 41 s (3×3×3 k-mesh, bands at 34 k-points) on 16 vCPUs, summing to 2.0 min.", "Our DFT code, HSE06 single point with band energies (76 atoms, 12 k-points, bands at 1 k-point): 2.6 min on 32 vCPUs (Intel Xeon).", "Our DFT code, r²SCAN DFPT Γ-point phonons, permittivity and Born charges with their ground state (76 atoms, 3×3×3 k-mesh, further k-points of its own for the field's response): 18 min on 16 vCPUs (Intel Xeon).", "pydefect, finite-size charge corrections, 17 runs: 2 to 15 s each on 4 vCPUs, summing to 64 s.", "Its runs, timed or not, include those on the perfect crystal, and any on an element, but not those behind its hull of competing phases."]}}